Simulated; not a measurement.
{"material": "amorphous Al₀.₉Sc₀.₁O₁.₀₉N₀.₂₇ on Si", "family": "amorphous insulators on silicon, germanium and other cubic channels", "design": {"channel": "Si", "host": "Al", "guest": "Sc", "share": 0.1, "nitrogen": 0.2}, "what": "one periodic stack of amorphous Al₀.₉Sc₀.₁O₁.₀₉N₀.₂₇ and Si(001), with two interfaces", "formula": "Al53Sc6N19O76Si88", "method": "A stack is periodic, with two abrupt interfaces on Si(001), and has no native oxide, interlayer, hydrogen or fixed charge. The insulator has just enough extra anions to take the electrons of the faces' cut bonds. The insulator was melted and quenched between the faces by the learned potential PET-MAD, with every mass set to 25 u, under restraints that keep the channel whole, its back bonds free of anions, the anions apart and the film unpolarised. Then r²SCAN relaxed it for up to about eight steps at one k-point, with the channel's inner planes held, and lined up the two sides by the potentials at their atoms. The insulator's edges are medians over 6 cells of the glass alone, which PET-MAD quenched and r²SCAN relaxed. They are from PBE0 with 1/ε∞ of exact exchange, in one snapshot of PET-MAD's zero-point and 300 K vibrations. The channel's edges are HSE06's at r²SCAN's lattice, with the valence edge raised as spin–orbit coupling raises r²SCAN's. The code is our DFT code, but for the channel's lattice and spin–orbit shift and the glass's ε∞, which are VASP's.", "check_against_measurements": {"summary": "This method failed its check, against internal photoemission from one group on 12 channels and photoemission from seven groups on silicon. Between channels, a change in the insulator's conduction edge over the channel's valence edge was 0.68 eV off (root mean square), where 0.5 was allowed and predicting no change gives 0.70. A change of insulator was 0.69 eV off for electrons, against 0.64, and 0.87 for holes, against 0.92. Without silica, both were about twice as far off as predicting no change. Against internal photoemission, the conduction edges of insulators other than silica lay 0.5 eV too low on silicon, on average, and 0.5 eV too high on germanium. Barriers for holes were 0.7 eV too high on average, and Al₂O₃'s and HfO₂'s on silicon 0.9 to 2.3 eV too high. Nine of the alloy channels weren't compared, SiGe among them. The channel's gap, which the barrier for electrons subtracts, is unchecked, as are the density, the permittivity and the bonds.", "properties": {}}, "caveats": ["The potential feels no long-range field, and it sets where the ions near the interface end up, and so the interface's dipole. Melting eight pairs again in r²SCAN moved their mean barriers by up to 0.7 eV, and the standard errors leave that out.", "A stack has a gap if r²SCAN gives it over 0.3 eV at its one k-point. The others are averaged in, and the mean is unsound if they are the majority.", "By our own rule, a cell is partly crystallised if its cations' strongest Bragg peak is over half a perfect crystal's. Glassy ones have 0.15 to 0.4 of it, and some lie between.", "The hybrid's gaps of these glasses can miss those of real films by about 2 eV either way. Silica's is 9.9 eV against a measured 8.9 (Afanas'ev and Stesmans, 2000)."], "why_null": "On silicon, melts by this potential put the conduction edges of Al₂O₃, AlN and ZrO₂ 0.9 to 1.7 eV below those from internal photoemission, so such melts' barriers are left null where the cations are mostly Al or mostly Zr.", "against_photoemission": "This very pair wasn't compared. In the check's Al₂O₃ on Si, the insulator's conduction edge over the channel's valence edge is 1.37 eV below the median of 4 series of measurements (whose values span 0.6 eV), and the barrier for holes is 1.87 eV above the median of 6 series of measurements (whose values span 1.0 eV). Nitrogen moves the valence edge, and this design may miss by another amount.", "this_stack": {"electron_barrier_ev": null, "hole_barrier_ev": null, "r2scan_gap_at_one_k_point_ev": 1.234}, "mean_of_all_stacks": {"electron_barrier_ev": null, "hole_barrier_ev": null, "percent_with_a_gap": 100.0}, "partly_crystallised": false, "strongest_bragg_peak_of_the_cations": 0.268, "mean_atom_of_the_channel_faces": {"bonds_to_insulator_anions": 2.0, "bonds_to_insulator_cations": 0.062, "bonds_along_the_face": 0.0, "share_with_under_four_bonds": 0.0}, "largest_force_left_ev_angstrom": 0.066, "quench_ps": 13.8, "structure_from_learned_potential": {"lattice_angstrom": [[10.88, 0.0, 0.0], [0.0, 10.88, 0.0], [0.0, 0.0, 30.942]], "sites_fractional": [["Si", 0.992, 0.984, 0.4355], ["Si", 0.2728, 0.2744, 0.4458], ["Si", 0.006, 0.5048, 0.4379], ["Si", 0.219, 0.7254, 0.4369], ["Si", 0.5255, 0.0103, 0.4441], ["Si", 0.7111, 0.2223, 0.4512], ["Si", 0.4751, 0.4864, 0.439], ["Si", 0.7893, 0.7746, 0.4438], ["Si", 0.1267, 0.3681, 0.3971], ["Si", 0.3798, 0.1237, 0.4013], ["Si", 0.123, 0.8708, 0.3921], ["Si", 0.3695, 0.6242, 0.3943], ["Si", 0.6216, 0.3682, 0.4003], ["Si", 0.8667, 0.1308, 0.4011], ["Si", 0.634, 0.8737, 0.3992], ["Si", 0.8725, 0.6244, 0.3957], ["Si", 0.996, 0.2471, 0.3538], ["Si", 0.2546, 0.0023, 0.3535], ["Si", 0.9969, 0.7454, 0.3501], ["Si", 0.2465, 0.4966, 0.3512], ["Si", 0.4975, 0.2493, 0.3534], ["Si", 0.7512, 0.0022, 0.3534], ["Si", 0.5027, 0.7523, 0.3537], ["Si", 0.7457, 0.4956, 0.3539], ["Si", 0.125, 0.125, 0.3077], ["Si", 0.375, 0.375, 0.3077], ["Si", 0.125, 0.625, 0.3077], ["Si", 0.375, 0.875, 0.3077], ["Si", 0.625, 0.125, 0.3077], ["Si", 0.875, 0.375, 0.3077], ["Si", 0.625, 0.625, 0.3077], ["Si", 0.875, 0.875, 0.3077], ["Si", 0.0, 0.0, 0.2637], ["Si", 0.25, 0.25, 0.2637], ["Si", 0.0, 0.5, 0.2637], ["Si", 0.25, 0.75, 0.2637], ["Si", 0.5, 0.0, 0.2637], ["Si", 0.75, 0.25, 0.2637], ["Si", 0.5, 0.5, 0.2637], ["Si", 0.75, 0.75, 0.2637], ["Si", 0.125, 0.375, 0.2198], ["Si", 0.375, 0.125, 0.2198], ["Si", 0.125, 0.875, 0.2198], ["Si", 0.375, 0.625, 0.2198], ["Si", 0.625, 0.375, 0.2198], ["Si", 0.875, 0.125, 0.2198], ["Si", 0.625, 0.875, 0.2198], ["Si", 0.875, 0.625, 0.2198], ["Si", 0.0, 0.25, 0.1758], ["Si", 0.25, 0.0, 0.1758], ["Si", 0.0, 0.75, 0.1758], ["Si", 0.25, 0.5, 0.1758], ["Si", 0.5, 0.25, 0.1758], ["Si", 0.75, 0.0, 0.1758], ["Si", 0.5, 0.75, 0.1758], ["Si", 0.75, 0.5, 0.1758], ["Si", 0.125, 0.125, 0.1319], ["Si", 0.375, 0.375, 0.1319], ["Si", 0.125, 0.625, 0.1319], ["Si", 0.375, 0.875, 0.1319], ["Si", 0.625, 0.125, 0.1319], ["Si", 0.875, 0.375, 0.1319], ["Si", 0.625, 0.625, 0.1319], ["Si", 0.875, 0.875, 0.1319], ["Si", 0.0076, 0.003, 0.0871], ["Si", 0.2454, 0.2519, 0.0864], ["Si", 0.0064, 0.4996, 0.0872], ["Si", 0.2559, 0.7465, 0.0849], ["Si", 0.4965, 0.0048, 0.0879], ["Si", 0.7518, 0.248, 0.0868], ["Si", 0.5025, 0.4997, 0.0851], ["Si", 0.7512, 0.7473, 0.0902], ["Si", 0.1317, 0.3822, 0.039], ["Si", 0.3646, 0.1236, 0.0427], ["Si", 0.1401, 0.8853, 0.0428], ["Si", 0.3867, 0.6279, 0.0365], ["Si", 0.6229, 0.365, 0.0413], ["Si", 0.8956, 0.1409, 0.0427], ["Si", 0.6282, 0.875, 0.0487], ["Si", 0.8813, 0.6303, 0.0467], ["Si", 0.9842, 0.2951, 0.9905], ["Si", 0.2718, 0.9867, 0.9899], ["Si", 0.9945, 0.776, 0.0051], ["Si", 0.2868, 0.4743, 0.9936], ["Si", 0.4772, 0.2493, 0.9961], ["Si", 0.7859, 0.981, 0.0133], ["Si", 0.4933, 0.7879, 0.9959], ["Si", 0.7675, 0.4892, 0.0057], ["N", 0.2946, 0.5016, 0.6754], ["Al", 0.4782, 0.1899, 0.6048], ["Al", 0.9094, 0.9858, 0.6472], ["N", 0.8378, 0.762, 0.9092], ["Al", 0.6746, 0.0445, 0.8491], ["O", 0.235, 0.8493, 0.7041], ["O", 0.9972, 0.426, 0.6629], ["Al", 0.0327, 0.6293, 0.7864], ["O", 0.956, 0.9074, 0.6003], ["Al", 0.3148, 0.3435, 0.6498], ["O", 0.0625, 0.7231, 0.9625], ["Al", 0.4641, 0.2736, 0.8535], ["Sc", 0.4518, 0.5732, 0.6293], ["Al", 0.7503, 0.2701, 0.8397], ["Al", 0.9998, 0.6998, 0.913], ["Al", 0.8952, 0.2987, 0.6399], ["Al", 0.3927, 0.5871, 0.5254], ["O", 0.8702, 0.3112, 0.5833], ["N", 0.6935, 0.7513, 0.7545], ["Al", 0.2811, 0.3711, 0.557], ["O", 0.9735, 0.541, 0.8996], ["O", 0.0684, 0.161, 0.8616], ["Al", 0.9125, 0.388, 0.7883], ["O", 0.9447, 0.0104, 0.9026], ["O", 0.9546, 0.8809, 0.6899], ["Al", 0.5814, 0.3814, 0.7736], ["Al", 0.8385, 0.5389, 0.8648], ["N", 0.8732, 0.3788, 0.8489], ["O", 0.204, 0.4036, 0.6078], ["Al", 0.0169, 0.3761, 0.89], ["O", 0.8127, 0.1263, 0.8373], ["Al", 0.1368, 0.5164, 0.647], ["O", 0.4889, 0.0436, 0.6305], ["O", 0.3609, 0.7471, 0.6291], ["O", 0.73, 0.0185, 0.9661], ["O", 0.0868, 0.0409, 0.4707], ["Al", 0.9735, 0.7481, 0.5938], ["Al", 0.0972, 0.1587, 0.5072], ["O", 0.4651, 0.2894, 0.7958], ["O", 0.8266, 0.9094, 0.8218], ["Al", 0.0757, 0.1651, 0.7617], ["O", 0.5832, 0.7739, 0.9513], ["Al", 0.9723, 0.7188, 0.6851], ["O", 0.4558, 0.6943, 0.8369], ["O", 0.6224, 0.5194, 0.8014], ["Al", 0.8753, 0.784, 0.8505], ["Al", 0.9546, 0.9777, 0.7373], ["O", 0.5108, 0.1618, 0.9552], ["Al", 0.761, 0.2006, 0.7359], ["Sc", 0.3937, 0.209, 0.7398], ["Al", 0.2358, 0.0625, 0.5855], ["Al", 0.2009, 0.4028, 0.8046], ["O", 0.9587, 0.2277, 0.5169], ["O", 0.7094, 0.5623, 0.966], ["O", 0.2361, 0.5188, 0.5278], ["O", 0.4301, 0.7332, 0.5463], ["O", 0.3227, 0.047, 0.7335], ["N", 0.8786, 0.6426, 0.8186], ["O", 0.6138, 0.9366, 0.5604], ["Al", 0.5671, 0.7412, 0.7174], ["O", 0.4294, 0.4632, 0.5631], ["O", 0.3233, 0.2081, 0.5824], ["O", 0.5857, 0.688, 0.6639], ["Al", 0.0911, 0.5767, 0.5108], ["O", 0.3842, 0.3623, 0.9801], ["N", 0.6268, 0.1012, 0.4733], ["O", 0.5934, 0.9557, 0.8099], ["O", 0.6109, 0.2019, 0.8601], ["Al", 0.3612, 0.8506, 0.5137], ["Al", 0.3376, 0.6826, 0.7924], ["N", 0.7947, 0.7349, 0.5878], ["Al", 0.0665, 0.1152, 0.9196], ["Sc", 0.6214, 0.4029, 0.5637], ["O", 0.3259, 0.9516, 0.5577], ["O", 0.6875, 0.9572, 0.8943], ["Al", 0.2099, 0.1439, 0.8335], ["O", 0.8944, 0.8807, 0.4541], ["Al", 0.8189, 0.6457, 0.5358], ["O", 0.4444, 0.9308, 0.4771], ["O", 0.1717, 0.7163, 0.8016], ["O", 0.7185, 0.2972, 0.7832], ["N", 0.0247, 0.2696, 0.9381], ["O", 0.3072, 0.5135, 0.7808], ["O", 0.2735, 0.2172, 0.6818], ["Al", 0.6552, 0.0825, 0.5336], ["O", 0.8324, 0.4915, 0.7515], ["Sc", 0.4634, 0.8803, 0.5954], ["O", 0.6295, 0.5267, 0.6109], ["O", 0.7479, 0.964, 0.6401], ["O", 0.226, 0.2575, 0.4984], ["O", 0.7414, 0.3026, 0.4944], ["O", 0.511, 0.893, 0.7122], ["Al", 0.699, 0.6782, 0.9292], ["O", 0.0686, 0.0829, 0.712], ["N", 0.583, 0.1864, 0.7162], ["N", 0.4447, 0.4329, 0.8724], ["O", 0.1128, 0.6197, 0.4529], ["Al", 0.7232, 0.9071, 0.7745], ["N", 0.4024, 0.9049, 0.9779], ["O", 0.0578, 0.4675, 0.7904], ["O", 0.2454, 0.5138, 0.9445], ["O", 0.0162, 0.6587, 0.7327], ["Al", 0.9321, 0.1538, 0.5701], ["N", 0.7731, 0.3303, 0.6825], ["Al", 0.5414, 0.5567, 0.8513], ["O", 0.5882, 0.2085, 0.5632], ["O", 0.9943, 0.6695, 0.5438], ["N", 0.4834, 0.3329, 0.6372], ["Al", 0.1344, 0.8697, 0.8222], ["O", 0.1745, 0.4041, 0.8644], ["O", 0.3782, 0.3775, 0.4536], ["Al", 0.3737, 0.5225, 0.7265], ["Al", 0.3614, 0.8918, 0.735], ["Al", 0.2217, 0.8057, 0.6502], ["Al", 0.3117, 0.0228, 0.8954], ["O", 0.2272, 0.981, 0.8481], ["Al", 0.217, 0.06, 0.6882], ["Al", 0.8221, 0.9285, 0.9276], ["O", 0.0978, 0.1054, 0.5617], ["Sc", 0.5536, 0.9866, 0.9405], ["Al", 0.596, 0.3238, 0.6813], ["N", 0.0408, 0.9977, 0.7917], ["N", 0.208, 0.0392, 0.9418], ["Al", 0.7185, 0.6485, 0.6318], ["Sc", 0.6143, 0.0235, 0.6832], ["O", 0.8885, 0.8821, 0.9881], ["N", 0.9767, 0.4689, 0.49], ["O", 0.0387, 0.7976, 0.8643], ["O", 0.3612, 0.852, 0.7905], ["O", 0.8377, 0.6216, 0.6711], ["O", 0.4251, 0.6738, 0.7394], ["Al", 0.8636, 0.474, 0.6957], ["O", 0.9362, 0.2494, 0.7594], ["N", 0.2102, 0.2418, 0.7851], ["O", 0.4472, 0.942, 0.8834], ["N", 0.0846, 0.6907, 0.6384], ["O", 0.8082, 0.0534, 0.5548], ["Al", 0.7669, 0.9106, 0.5844], ["O", 0.7699, 0.4935, 0.541], ["O", 0.2566, 0.7584, 0.4867], ["O", 0.5137, 0.4284, 0.7234], ["O", 0.339, 0.1752, 0.8687], ["Al", 0.8719, 0.3683, 0.5214], ["Al", 0.3004, 0.4426, 0.899], ["Al", 0.9481, 0.0438, 0.8425], ["N", 0.789, 0.0285, 0.7366], ["Al", 0.4715, 0.8646, 0.8334], ["O", 0.7604, 0.7157, 0.4902], ["O", 0.8705, 0.3926, 0.9877], ["O", 0.4986, 0.5564, 0.4845], ["Al", 0.7522, 0.6154, 0.779], ["O", 0.9402, 0.1414, 0.6325], ["O", 0.6809, 0.5857, 0.8806], ["O", 0.2143, 0.9824, 0.6362]]}, "structure_after_r2scan": {"lattice_angstrom": [[10.88, 0.0, 0.0], [0.0, 10.88, 0.0], [0.0, 0.0, 30.942]], "sites_fractional": [["Si", 0.9906, 0.9822, 0.4347], ["Si", 0.2661, 0.2777, 0.445], ["Si", 0.0027, 0.5065, 0.4358], ["Si", 0.2219, 0.7186, 0.4363], ["Si", 0.5197, 0.0133, 0.4426], ["Si", 0.7056, 0.2234, 0.4503], ["Si", 0.4755, 0.4824, 0.4403], ["Si", 0.7854, 0.7785, 0.4415], ["Si", 0.1237, 0.3707, 0.3962], ["Si", 0.3742, 0.1263, 0.4013], ["Si", 0.1257, 0.87, 0.3929], ["Si", 0.373, 0.6216, 0.3948], ["Si", 0.6197, 0.3681, 0.3998], ["Si", 0.8654, 0.1313, 0.4017], ["Si", 0.631, 0.8773, 0.3986], ["Si", 0.8695, 0.6267, 0.3949], ["Si", 0.9945, 0.2461, 0.3534], ["Si", 0.2538, 0.0021, 0.3531], ["Si", 0.9984, 0.7455, 0.3501], ["Si", 0.2481, 0.4963, 0.3509], ["Si", 0.4947, 0.2492, 0.3531], ["Si", 0.7511, 0.003, 0.353], ["Si", 0.5032, 0.7526, 0.3533], ["Si", 0.7448, 0.4955, 0.3533], ["Si", 0.125, 0.125, 0.3077], ["Si", 0.375, 0.375, 0.3077], ["Si", 0.125, 0.625, 0.3077], ["Si", 0.375, 0.875, 0.3077], ["Si", 0.625, 0.125, 0.3077], ["Si", 0.875, 0.375, 0.3077], ["Si", 0.625, 0.625, 0.3077], ["Si", 0.875, 0.875, 0.3077], ["Si", 0.0, 0.0, 0.2637], ["Si", 0.25, 0.25, 0.2637], ["Si", 0.0, 0.5, 0.2637], ["Si", 0.25, 0.75, 0.2637], ["Si", 0.5, 0.0, 0.2637], ["Si", 0.75, 0.25, 0.2637], ["Si", 0.5, 0.5, 0.2637], ["Si", 0.75, 0.75, 0.2637], ["Si", 0.125, 0.375, 0.2198], ["Si", 0.375, 0.125, 0.2198], ["Si", 0.125, 0.875, 0.2198], ["Si", 0.375, 0.625, 0.2198], ["Si", 0.625, 0.375, 0.2198], ["Si", 0.875, 0.125, 0.2198], ["Si", 0.625, 0.875, 0.2198], ["Si", 0.875, 0.625, 0.2198], ["Si", 0.0, 0.25, 0.1758], ["Si", 0.25, 0.0, 0.1758], ["Si", 0.0, 0.75, 0.1758], ["Si", 0.25, 0.5, 0.1758], ["Si", 0.5, 0.25, 0.1758], ["Si", 0.75, 0.0, 0.1758], ["Si", 0.5, 0.75, 0.1758], ["Si", 0.75, 0.5, 0.1758], ["Si", 0.125, 0.125, 0.1319], ["Si", 0.375, 0.375, 0.1319], ["Si", 0.125, 0.625, 0.1319], ["Si", 0.375, 0.875, 0.1319], ["Si", 0.625, 0.125, 0.1319], ["Si", 0.875, 0.375, 0.1319], ["Si", 0.625, 0.625, 0.1319], ["Si", 0.875, 0.875, 0.1319], ["Si", 0.0059, 0.0032, 0.0868], ["Si", 0.2448, 0.2518, 0.0865], ["Si", 0.0044, 0.5002, 0.087], ["Si", 0.2532, 0.7473, 0.0849], ["Si", 0.4946, 0.0046, 0.0878], ["Si", 0.7507, 0.2485, 0.0867], ["Si", 0.5007, 0.4994, 0.085], ["Si", 0.7497, 0.7479, 0.0901], ["Si", 0.1267, 0.3789, 0.0386], ["Si", 0.36, 0.1207, 0.0422], ["Si", 0.134, 0.8821, 0.0417], ["Si", 0.3808, 0.6262, 0.0363], ["Si", 0.6193, 0.3634, 0.0411], ["Si", 0.8902, 0.1371, 0.0416], ["Si", 0.6222, 0.8718, 0.0481], ["Si", 0.8758, 0.6279, 0.0461], ["Si", 0.9782, 0.2917, 0.9901], ["Si", 0.2635, 0.9862, 0.9895], ["Si", 0.9869, 0.7722, 0.0043], ["Si", 0.2805, 0.4712, 0.9936], ["Si", 0.4724, 0.2479, 0.9966], ["Si", 0.7782, 0.9777, 0.0124], ["Si", 0.4849, 0.7862, 0.9958], ["Si", 0.7627, 0.4867, 0.0053], ["N", 0.2664, 0.491, 0.6761], ["Al", 0.4647, 0.2, 0.6022], ["Al", 0.8909, 0.9844, 0.6452], ["N", 0.8224, 0.7573, 0.9075], ["Al", 0.6543, 0.0412, 0.8481], ["O", 0.2171, 0.8576, 0.7004], ["O", 0.9782, 0.4232, 0.6615], ["Al", 0.0147, 0.6262, 0.7848], ["O", 0.939, 0.9069, 0.5984], ["Al", 0.2886, 0.3368, 0.6493], ["O", 0.0499, 0.7207, 0.9603], ["Al", 0.4457, 0.2699, 0.8509], ["Sc", 0.4423, 0.5486, 0.6232], ["Al", 0.7342, 0.2642, 0.8373], ["Al", 0.9836, 0.6947, 0.9116], ["Al", 0.8789, 0.2977, 0.637], ["Al", 0.3741, 0.5932, 0.5226], ["O", 0.8734, 0.3129, 0.5801], ["N", 0.6735, 0.7466, 0.7518], ["Al", 0.2635, 0.3708, 0.5549], ["O", 0.956, 0.5359, 0.8981], ["O", 0.0528, 0.156, 0.8601], ["Al", 0.8953, 0.385, 0.7857], ["O", 0.9307, 0.0058, 0.901], ["O", 0.9339, 0.8782, 0.6877], ["Al", 0.5637, 0.3785, 0.7718], ["Al", 0.8213, 0.5326, 0.8633], ["N", 0.8578, 0.3728, 0.8468], ["O", 0.1844, 0.401, 0.6057], ["Al", 0.0008, 0.3717, 0.8892], ["O", 0.7943, 0.1192, 0.8354], ["Al", 0.1176, 0.5129, 0.6454], ["O", 0.4757, 0.0517, 0.628], ["O", 0.3434, 0.7442, 0.6272], ["O", 0.7201, 0.0141, 0.9651], ["O", 0.0856, 0.0381, 0.4702], ["Al", 0.9572, 0.7483, 0.592], ["Al", 0.0863, 0.1594, 0.5052], ["O", 0.4476, 0.2853, 0.7932], ["O", 0.8114, 0.9002, 0.8185], ["Al", 0.0586, 0.1617, 0.7591], ["O", 0.5719, 0.7686, 0.9508], ["Al", 0.9512, 0.7161, 0.683], ["O", 0.4385, 0.6903, 0.8354], ["O", 0.6058, 0.5148, 0.8003], ["Al", 0.8585, 0.778, 0.8488], ["Al", 0.9372, 0.9724, 0.7358], ["O", 0.504, 0.1619, 0.9547], ["Al", 0.7431, 0.1967, 0.7338], ["Sc", 0.3748, 0.2047, 0.7369], ["Al", 0.225, 0.0618, 0.5831], ["Al", 0.1838, 0.3998, 0.8029], ["O", 0.9428, 0.2208, 0.5125], ["O", 0.7049, 0.5552, 0.9643], ["O", 0.22, 0.5195, 0.5269], ["O", 0.4301, 0.7316, 0.5469], ["O", 0.3123, 0.0408, 0.7326], ["N", 0.8604, 0.6359, 0.8169], ["O", 0.5959, 0.94, 0.559], ["Al", 0.5503, 0.7327, 0.7129], ["O", 0.4083, 0.4621, 0.5611], ["O", 0.3091, 0.209, 0.5804], ["O", 0.5702, 0.6686, 0.6608], ["Al", 0.077, 0.576, 0.5096], ["O", 0.3799, 0.3609, 0.9808], ["N", 0.6193, 0.1045, 0.4724], ["O", 0.5772, 0.9508, 0.8082], ["O", 0.5931, 0.1988, 0.8575], ["Al", 0.3652, 0.8488, 0.5131], ["Al", 0.3209, 0.679, 0.7906], ["N", 0.7792, 0.7346, 0.585], ["Al", 0.054, 0.1104, 0.9186], ["Sc", 0.6031, 0.4168, 0.5437], ["O", 0.3149, 0.9484, 0.5558], ["O", 0.6744, 0.9543, 0.8929], ["Al", 0.1926, 0.1373, 0.8313], ["O", 0.8932, 0.88, 0.4542], ["Al", 0.8081, 0.6505, 0.5327], ["O", 0.4366, 0.933, 0.4752], ["O", 0.1551, 0.714, 0.799], ["O", 0.7014, 0.2937, 0.781], ["N", 0.0145, 0.2659, 0.9369], ["O", 0.2906, 0.5112, 0.7792], ["O", 0.2544, 0.2057, 0.6802], ["Al", 0.6394, 0.0871, 0.5329], ["O", 0.814, 0.4879, 0.7489], ["Sc", 0.4472, 0.8774, 0.5964], ["O", 0.6132, 0.5213, 0.6004], ["O", 0.7297, 0.9607, 0.638], ["O", 0.2145, 0.2612, 0.4975], ["O", 0.7265, 0.3109, 0.4936], ["O", 0.494, 0.8849, 0.7061], ["Al", 0.6856, 0.6721, 0.9285], ["O", 0.0532, 0.075, 0.7106], ["N", 0.5664, 0.1857, 0.714], ["N", 0.4261, 0.4288, 0.8698], ["O", 0.1072, 0.6231, 0.4527], ["Al", 0.7052, 0.9017, 0.7724], ["N", 0.3941, 0.9031, 0.9772], ["O", 0.0409, 0.4645, 0.7876], ["O", 0.2355, 0.508, 0.9442], ["O", 0.992, 0.6636, 0.7321], ["Al", 0.9205, 0.1528, 0.5676], ["N", 0.7532, 0.3285, 0.6788], ["Al", 0.5244, 0.5527, 0.8501], ["O", 0.5723, 0.2201, 0.5598], ["O", 0.9822, 0.6728, 0.5416], ["N", 0.458, 0.3385, 0.6381], ["Al", 0.1167, 0.8661, 0.8205], ["O", 0.157, 0.403, 0.8627], ["O", 0.3724, 0.3789, 0.4547], ["Al", 0.3538, 0.5201, 0.7242], ["Al", 0.3482, 0.8837, 0.7323], ["Al", 0.2044, 0.802, 0.6472], ["Al", 0.2983, 0.0187, 0.8938], ["O", 0.2118, 0.9746, 0.8467], ["Al", 0.202, 0.0445, 0.6871], ["Al", 0.8085, 0.9235, 0.9263], ["O", 0.0858, 0.1072, 0.56], ["Sc", 0.5428, 0.9865, 0.9405], ["Al", 0.577, 0.3249, 0.6797], ["N", 0.0246, 0.9948, 0.7903], ["N", 0.1978, 0.0364, 0.9407], ["Al", 0.7009, 0.6385, 0.6262], ["Sc", 0.5959, 0.0233, 0.6802], ["O", 0.8797, 0.8782, 0.9873], ["N", 0.9702, 0.4658, 0.4872], ["O", 0.0221, 0.7905, 0.862], ["O", 0.3473, 0.8476, 0.7882], ["O", 0.8194, 0.6167, 0.6672], ["O", 0.403, 0.6738, 0.736], ["Al", 0.843, 0.4705, 0.6929], ["O", 0.9193, 0.2468, 0.7565], ["N", 0.1918, 0.238, 0.7834], ["O", 0.4347, 0.9403, 0.8815], ["N", 0.066, 0.6882, 0.6369], ["O", 0.7915, 0.0562, 0.5542], ["Al", 0.7496, 0.9105, 0.5819], ["O", 0.7678, 0.497, 0.5376], ["O", 0.2785, 0.7339, 0.4863], ["O", 0.4983, 0.4307, 0.7222], ["O", 0.3225, 0.17, 0.866], ["Al", 0.8661, 0.3677, 0.5197], ["Al", 0.2834, 0.4398, 0.8974], ["Al", 0.9318, 0.04, 0.8413], ["N", 0.7711, 0.025, 0.7353], ["Al", 0.4547, 0.8606, 0.8318], ["O", 0.7481, 0.72, 0.4875], ["O", 0.867, 0.3914, 0.9873], ["O", 0.5033, 0.5363, 0.4898], ["Al", 0.7341, 0.6117, 0.7768], ["O", 0.9204, 0.1394, 0.6307], ["O", 0.6643, 0.581, 0.8793], ["O", 0.2003, 0.9783, 0.6326]]}, "definitions": "The barrier for holes is the channel's valence edge less the insulator's, and that for electrons is the insulator's conduction edge less the channel's. By our own rule, the glass's valence edge passes over one filled level for every 20 anions, which in oxides usually puts it 0.2 to 0.7 eV under the highest, and with nitrogen can put it further. Its conduction edge passes over up to as many empty levels that are spread over fewer than ten atoms.", "run_times": ["r²SCAN and HSE06 on the channel's crystal in our DFT code (8 atoms): 26 s on 16 vCPUs (Intel Xeon).", "melt, quench and vibrations of the glass with PET-MAD, 6 runs (123 atoms): 2,637 to 2,858 s each on 4 vCPUs (AMD EPYC).", "r²SCAN relaxation of the glass in our DFT code, 6 runs (123 atoms): 108 to 182 s each on 16 vCPUs (AMD EPYC).", "levels of the glass in our DFT code, once with HSE06 and twice with dielectric-dependent PBE0, 6 runs (123 atoms): 162 to 481 s each on 16 vCPUs (AMD EPYC, Intel Xeon).", "melt and quench of the insulator on the channel with PET-MAD, 10 runs (242 atoms): 594 to 1,226 s each on 16 vCPUs (AMD EPYC, Intel Xeon).", "r²SCAN relaxation of the stack in our DFT code, 10 runs (242 atoms): 80 to 140 s each on 16 vCPUs (AMD EPYC, Intel Xeon)."]}